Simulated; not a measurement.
{"formula": "FeIr", "space_group": "C2/m", "property": "altermagnetism and spin splitting", "method": {"name": "r²SCAN", "program": "dft", "known_error": "Its classing of a given order agreed with a second analysis for all 137 antiferromagnets in our tests, so it is as sure as the calculated order and structure."}, "notes": ["In the calculated order, spins are opposed in all of the Fe–Fe pairs at 2.66 Å and in none at 2.72 Å. The real crystal's pattern can be another.", "The values leave out spin–orbit coupling.", "The remaining notes are on the crystal's structure and ground state.", "r²SCAN puts the magnetic metals Cr, Fe and Co too low in energy beside many of their compounds, so one that has been made can seem unstable, most of all where that element is among its competing phases.", "r²SCAN can give a metal moments that are too large, or that the real one lacks, and can choose the wrong order."], "values": {"is_altermagnet": false, "largest_spin_moment_within_a_sphere_μB": 3.12}, "structure": {"cell": {"a": 9.981, "b": 2.718, "c": 4.493, "beta": 119.12}, "sites": [["Fe", "4i", 0.121, 0, 0.4504], ["Ir", "4i", 0.3729, 0, 0.0384]], "relaxed_in": "r²SCAN", "starting_structure": "a calculated one from the Alexandria database"}, "ground_state": {"method": "r²SCAN", "program": "dft", "energy_above_hull_meV_per_atom": 79, "magnetic_order": "antiferromagnetic"}, "notes_on_the_results": {"notes": ["It isn't an altermagnet, since a translation takes one spin's atoms to the other's, which makes the two spins' bands the same at every k-point. None of the orders that were searched is one.", "The remaining notes are on the crystal's structure and ground state.", "The crystal lies 79 meV per atom above another structure of this formula, one built by analogy with a form of FeRh, in space group Pm-3m."]}}